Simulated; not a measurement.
{"formula": "TiCrAl6", "space_group": "P4/mmm", "property": "optical response and colour of a metal", "method": {"name": "r²SCAN", "program": "dft", "known_error": "In our tests on 21 metals, its reflectance near 633 nm missed the measured one by 4 percentage points in the median, but by 19 to 28 in copper, TiN and AuAl₂, and in an earlier test by 38 in VN."}, "notes": ["The spectrum is that of independent particles, without local fields or spin–orbit coupling. The free electrons' damping isn't calculated, but taken as 0.1 eV. The transitions between bands are smeared by 0.1 eV, and their lifetimes, which would smooth peaks and dips, are left out.", "A reflectance is a flat surface's at normal incidence, and the colour is that of its mirror reflection in daylight. They and ε are means over polarisations. The film is free-standing and has that mean ε, and the sunlight is AM1.5G. The sphere is far smaller than the wavelength, and a value for a range is a mean over photon energy.", "These are the figures of the magnetic order that is given, and can change much with that order. The plasma energy and colour can be far off if the moments are false.", "The lowest plasmon is taken as the first energy at which ε₁ rises through zero with an ε₂ under 2, or under 5 if that zero is sharp. The strongest peak of energy loss can lie far higher. Over 8 eV ε₁ often grazes zero, so the plasmon can be many eV wide, and another zero could have counted. Its energy hasn't been tested against measurement.", "The remaining notes are on the crystal's structure and ground state.", "r²SCAN puts the magnetic metals Cr, Fe and Co too low in energy beside many of their compounds, so one that has been made can seem unstable, most of all where that element is among its competing phases.", "r²SCAN can give a metal moments that are too large, or that the real one lacks, and can choose the wrong order."], "caution": "The crystal's structure or ground state is in some doubt; see the notes after the results.", "values": {"unscreened_plasma_energy_of_free_electrons_eV": 4.3, "least_unscreened_plasma_energy_over_polarisations_eV": 4.12, "polarisation_of_plasmon_and_onset": "none, as they are those of the mean ε", "lowest_plasmon_eV": 16.77, "interband_onset_eV": null, "reflectance_percent": {"450 nm": 54, "550 nm": 59, "633 nm": 57, "650 nm": 57}, "permittivity_at_633_nm": {"ε1": 3.4, "ε2": 28}, "interband_ε2": {"0.5 eV": 42, "0.75 eV": 49, "1 eV": 38, "1.25 eV": 31, "1.5 eV": 29, "2 eV": 27, "3 eV": 17, "5 eV": 16}, "colour_CIELAB": {"L*": 81, "a*": -2, "b*": 4, "C*": 4}, "sunlight_absorbed_by_an_opaque_piece_percent": 41, "daylight_through_a_10_nm_film_percent": 16, "width_of_hyperbolic_range_eV": 0.0, "absorption_of_a_small_sphere_in_water_um2_per_um3": {"400 to 700 nm": 12, "700 to 1350 nm": 4.4}, "mean_interband_ε2_from_800_to_2500_nm": 38}, "structure": {"cell": {"a": 3.925, "c": 7.901}, "sites": [["Ti", "1a", 0, 0, 0], ["Cr", "1b", 0, 0, 0.5], ["Al", "1c", 0.5, 0.5, 0], ["Al", "1d", 0.5, 0.5, 0.5], ["Al", "4i", 0, 0.5, 0.2561]], "relaxed_in": "r²SCAN", "starting_structure": "a calculated one from the Alexandria database"}, "ground_state": {"method": "r²SCAN", "program": "dft", "energy_above_hull_meV_per_atom": 39, "magnetic_order": "ferromagnetic"}, "notes_on_the_results": {"notes": ["The free electrons' plasma energy is 4.30 eV (4.4 across c and 4.1 along c). The mean ε₁ first rises through zero at 1.22 eV, but with an ε₂ of 33 that is too damped to count as a plasmon. The lowest zero that is sharp, or has little loss, is the plasmon at 16.77 eV.", "The mean ε₂ of the transitions between bands is already over 1 at 0.3 eV, the lowest energy that is looked at, so no onset is given. A clear window, in which it stays under 1 just above the plasmon, is looked for only where the plasmon lies under 5 eV.", "The absorption of a small sphere of it in water has no strong, clear peak between 0.5 and 5 eV, but rises to 34 μm² per μm³ by 5 eV. The sphere's plasmon needs ε₁ near −3.5 and a small ε₂.", "From 1.02 eV to 1.52 eV, ε₁ is negative for one polarisation and positive for another, and that is the widest of several such stretches. But to count as hyperbolic it has to be larger in size than ε₂ in both, and no such range is 0.05 eV wide. Within that stretch it comes nearest at 1.31 eV, where ε is 5.2 + 28i across c and −6.1 + 33i along c.", "The remaining notes are on the crystal's structure and ground state.", "Another structure of this formula, one built by analogy with a form of TiMoAl₆, in space group P4/mmm too but with its atoms arranged differently, lies 29 meV per atom below the crystal."]}, "run_times": {"this_property": ["r²SCAN single point with independent-particle optics (8 atoms, 784 k-points, 196-point k-mesh for the optics, 73 bands, k·p interpolation between the k-points, spin-polarised): 2.2 min on 4 vCPUs (Intel Xeon)."]}}